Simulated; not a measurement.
{"formula": "RuP4", "space_group": "P-1", "property": "point defect", "of": {"defect": "O on P's site", "site": ["P", "2i", 0.273, 0.4272, 0.4508]}, "method": {"name": "HSE06 supercell at one k-point, with the atoms held where r²SCAN left them after a search in PBEsol, and corrected for its size", "program": "VASP 6.6.1, with our DFT code for the band gap and the permittivities, and pydefect 0.10.1 for the correction"}, "notes": ["Only the nearest neighbours are listed, so longer bonds may be left out.", "The remaining notes are on the crystal's structure and ground state.", "The gap in r²SCAN is typically 20 to 30% too narrow, by our tests."], "caution": "Some of these results are doubtful; see the notes after them.", "values": {"host_band_gap_eV": 1.93, "stable_charges": [1, 0, -1], "transition_levels": [{"charges": "+1/0", "above_valence_band_eV": 1.01, "below_conduction_band_eV": 0.91}, {"charges": "0/-1", "above_valence_band_eV": 1.47, "below_conduction_band_eV": 0.45}]}, "structure": {"cell": {"a": 4.732, "b": 7.17, "c": 7.548, "alpha": 111.1, "beta": 90.37, "gamma": 100.52}, "sites": [["Ru", "1a", 0, 0, 0], ["Ru", "2i", 0.0587, 0.6265, 0.3291], ["P", "2i", 0.1787, 0.1616, 0.7849], ["P", "2i", 0.2059, 0.7042, 0.8759], ["P", "2i", 0.273, 0.4272, 0.4508], ["P", "2i", 0.3409, 0.914, 0.5625], ["P", "2i", 0.3912, 0.1691, 0.2316], ["P", "2i", 0.4016, 0.6317, 0.0993]], "relaxed_in": "r²SCAN", "starting_structure": "a measured one from the Crystallography Open Database"}, "ground_state": {"method": "r²SCAN", "program": "our DFT code", "energy_above_hull_meV_per_atom": 0, "magnetic_order": "none"}, "notes_on_the_results": {"notes": ["Charges from +1 to −3 were calculated, in a supercell of 75 atoms whose images lie 10.2 Å apart. There, at one mean-value k-point, away from Γ, VASP relaxed 20 defect structures with PBEsol, and then, with r²SCAN, the best at each charge that the defect held. A relaxation stops, often at its first step in the second functional, once it is predicted to gain under 4 meV more in the first or 8 meV in the second, and that gain is counted. One that runs out of steps may have up to 50 meV left. The size correction (after Kumagai and Oba) uses a static permittivity of 17.8 to 19.6 by axis. Of three sites it is on the one that is lowest at a charge of +1, by 0.44 and 0.47 eV in PBEsol. Its other charges were started only there, and on another site its levels may differ. Of the six sites that P has, only three were calculated.", "VASP then ran HSE06 on four of the defect's structures and on the perfect cell, with the atoms held. Those are the states that were stable in r²SCAN or might become so, and the hybrid hasn't tested any other charge. The valence-band top is the perfect cell's highest level, moved by r²SCAN's step from its k-point to the true top, and the gap of 1.9 eV is HSE06's by our DFT code.", "As the Fermi level rises through the gap, the defect's charge goes from +1 to 0, then −1. (+1/0) lies 1.01 eV above the valence-band top and 0.91 eV below the conduction-band bottom. (0/−1) lies 1.47 eV above the valence-band top and 0.45 eV below the conduction-band bottom.", "Counting from the valence-band top, the study from r²SCAN's energies, in the same gap, has (+1/0) at 1.07 eV; (0/−1) at 1.44 eV.", "At a charge of +1, it has 2 P at 1.71 to 1.81 Å, where P had 2 P at 2.16 to 2.20 Å and 2 Ru at 2.32 to 2.38 Å (of which 2 Ru are now 2.52 to 2.92 Å away), and lies 0.5 Å off the site. At a charge of 0, with one unpaired electron and 60% of the atoms' spin on one Ru, it has 2 P at 1.70 to 1.79 Å, where P had 2 P at 2.16 to 2.20 Å and 2 Ru at 2.32 to 2.38 Å (of which 2 Ru are now 2.53 to 3.02 Å away), and lies 0.6 Å off the site. At a charge of −1, it has 2 P at 1.68 to 1.75 Å, where P had 2 P at 2.16 to 2.20 Å and 2 Ru at 2.32 to 2.38 Å (of which 2 Ru are now 2.60 to 3.12 Å away), and lies 0.6 Å off the site.", "At a charge of −2, HSE06 leaves a force of 0.8 eV/Å, net of any in the perfect cell, on an atom of a localised state that misses being stable by 0.13 eV, so that state might gain up to some tenths of an eV by relaxing."], "on_the_method": {"known_error": "Twenty donors' levels were 0.13 eV from measured ones on average, but the eight deeper than 0.1 eV were 0.3 off and the worst 1.2."}}, "run_times": {"this_property": ["Our DFT code, r²SCAN single point (15 atoms, 45 k-points): 9 s on 4 vCPUs (AMD EPYC).", "Our DFT code, HSE06 single point with band energies (15 atoms, 72 k-points, bands at 8 k-points): 4.9 min on 16 vCPUs (AMD EPYC).", "Our DFT code, r²SCAN single point with band energies (15 atoms, 96 k-points, bands at 4 k-points): 10 s on 16 vCPUs (Intel Xeon).", "Our DFT code, r²SCAN DFPT Γ-point phonons, permittivity and Born charges with their ground state (15 atoms, 72 k-points, 240-point k-mesh for the density and further k-points of its own for the field's response): 2.2 min on 16 vCPUs (AMD EPYC).", "pydefect, finite-size charge corrections, 25 runs: 2 to 3 s each on 4 vCPUs (AMD EPYC), summing to 56 s.", "Its runs, timed or not, include those on the perfect crystal, and the semilocal search for the defect's structures."]}}